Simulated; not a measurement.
{"formula": "La6In2ON", "space_group": "Fm-3m", "property": "electric field gradients and quadrupole couplings", "method": {"name": "r²SCAN+rVV10", "program": "dft", "known_error": "In our tests on 74 crystals, 83 quadrupole couplings of various elements lay typically 10% from the measured ones, and within 25% four times in five, though small ones can be far off."}, "notes": ["The gradients are for atoms at rest. Vzz is the tensor's principal value of largest size. A coupling is the size of eQVzz/h, for the isotope's tabulated quadrupole moment Q (Stone, IAEA, INDC(NDS)-0833, 2021).", "Spin–orbit coupling is left out, which can move the gradients at and beside In. In our tests it moved some heavy elements' by next to nothing, and Bi's in Bi₂Se₃ by over half."], "structure": {"cell": {"a": 10.176}, "sites": [["La", "24e", 0.252, 0, 0], ["In", "8c", 0.25, 0.25, 0.25], ["O", "4a", 0, 0, 0], ["N", "4b", 0.5, 0.5, 0.5]], "relaxed_in": "r²SCAN+rVV10", "starting_structure": "a calculated one from the Open Quantum Materials Database"}, "values": {"sites": {"La": {"Vzz_1e21_V_per_m2": -17.2, "asymmetry": 0.0, "Vzz_axis": "along ⟨100⟩ (along its bonds to N and O)", "isotope": "139La", "quadrupole_coupling_size_MHz": 85.5, "highest_NQR_line_MHz": 18.3}, "In": {"Vzz_1e21_V_per_m2": 0.0}, "O": {"Vzz_1e21_V_per_m2": 0.0}, "N": {"Vzz_1e21_V_per_m2": 0.0}}}, "ground_state": {"method": "r²SCAN+rVV10", "program": "dft", "energy_above_hull_meV_per_atom": 0, "magnetic_order": "none"}, "notes_on_the_results": {"notes": ["Among the atoms of La, Vzz lies along 3 different directions."]}, "run_times": {"this_property": ["r²SCAN+rVV10 single point with electric field gradients (10 atoms, 12×12×12 k-mesh): 14 s on 16 vCPUs (AMD EPYC).", "r²SCAN+rVV10 single point with electric field gradients (10 atoms, 9×9×9 k-mesh): 22 s on 4 vCPUs (AMD EPYC).", "Together these used 5.2 vCPU-minutes."]}}